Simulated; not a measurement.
{"formula": "CaCo(CO3)2", "space_group": "R-3", "property": "shifts of the vibrations at Γ with pressure", "method": {"name": "harmonic modes at Γ, from force constants by displacements in r²SCAN+U, in cells with 2% less and more volume, with the shape and atoms relaxed, in the same magnetic order", "program": "The DFT code, with our own scripts for the modes and their slopes", "known_error": "We haven't tested a magnet's slopes against measurement, but in 14 insulators without moments, half of 62 measured slopes, all under 10 cm⁻¹ per GPa, were met within 0.4."}, "notes": ["A Grüneisen parameter is −d ln ν/d ln V, and a slope is that times the frequency over the bulk modulus, both at zero pressure and 0 K.", "In our tests, two codes' Grüneisen parameters differed by up to 0.15 for lines above 170 cm⁻¹, and mostly by up to 0.4 for those from 90 to 150, and none under 90 was compared. For a line near 90 cm⁻¹ that pressure softens fast, they were −5.9 and −4.4.", "Polar modes are taken at their transverse frequencies.", "The magnetic order lowers the symmetry, and so splits some lines. Their means are given.", "The remaining notes are on the crystal's structure and ground state.", "In our tests on oxides, the gap in r²SCAN with a U missed measured ones by 0.5 eV on average, and was about as often too wide as too narrow.", "r²SCAN+U can choose the wrong magnetic order, or give one to a crystal that really has none."], "values": {"highest_mode_slope_cm-1_per_GPa": 4.9, "highest_mode_gruneisen_parameter": 0.34, "least_gruneisen_parameter_of_modes_from_50_cm-1": -1.0, "modes": [{"frequency_cm-1": 143, "symmetry": "Eu", "allowed_in": "infrared", "gruneisen_parameter": -0.9, "slope_cm-1_per_GPa": -1.3, "kinetic_energy_and_motion": "O 64%, Ca 30%"}, {"frequency_cm-1": 146, "symmetry": "Au", "allowed_in": "infrared", "gruneisen_parameter": -1.0, "slope_cm-1_per_GPa": -1.5, "kinetic_energy_and_motion": "O 65%, Co 19%"}, {"frequency_cm-1": 179, "symmetry": "Eg", "allowed_in": "Raman", "gruneisen_parameter": 1.89, "slope_cm-1_per_GPa": 3.4, "kinetic_energy_and_motion": "O 85%, C 15%; shifts CO₃ groups"}, {"frequency_cm-1": 224, "symmetry": "Eu", "allowed_in": "infrared", "gruneisen_parameter": 2.07, "slope_cm-1_per_GPa": 4.7, "kinetic_energy_and_motion": "Co 49%, Ca 34%, O 17%"}, {"frequency_cm-1": 231, "symmetry": "Ag", "allowed_in": "Raman", "gruneisen_parameter": 1.0, "slope_cm-1_per_GPa": 2.3, "kinetic_energy_and_motion": "O 91%"}, {"frequency_cm-1": 257, "symmetry": "Au", "allowed_in": "infrared", "gruneisen_parameter": 1.1, "slope_cm-1_per_GPa": 2.8, "kinetic_energy_and_motion": "Co 50%, Ca 45%"}, {"frequency_cm-1": 298, "symmetry": "Eg", "allowed_in": "Raman", "gruneisen_parameter": 1.84, "slope_cm-1_per_GPa": 5.5, "kinetic_energy_and_motion": "O 97%; turns CO₃ groups"}, {"frequency_cm-1": 316, "symmetry": "Eu", "allowed_in": "infrared", "gruneisen_parameter": 2.38, "slope_cm-1_per_GPa": 7.5, "kinetic_energy_and_motion": "O 57%, Co 19%, Ca 18%; stretches Co–O"}, {"frequency_cm-1": 336, "symmetry": "Au", "allowed_in": "infrared", "gruneisen_parameter": 2.51, "slope_cm-1_per_GPa": 8.5, "kinetic_energy_and_motion": "O 66%, Ca 24%"}, {"frequency_cm-1": 367, "symmetry": "Ag", "allowed_in": "Raman", "gruneisen_parameter": 1.77, "slope_cm-1_per_GPa": 6.5, "kinetic_energy_and_motion": "O 84%, C 16%"}, {"frequency_cm-1": 718, "symmetry": "Eg", "allowed_in": "Raman", "gruneisen_parameter": 0.3, "slope_cm-1_per_GPa": 2.2, "kinetic_energy_and_motion": "O 93%; bends CO₃ groups"}, {"frequency_cm-1": 725, "symmetry": "Eu", "allowed_in": "infrared", "gruneisen_parameter": 0.35, "slope_cm-1_per_GPa": 2.5, "kinetic_energy_and_motion": "O 92%; bends CO₃ groups"}, {"frequency_cm-1": 856, "symmetry": "Au", "allowed_in": "infrared", "gruneisen_parameter": -0.05, "slope_cm-1_per_GPa": -0.5, "kinetic_energy_and_motion": "C 78%, O 22%; bends CO₃ groups"}, {"frequency_cm-1": 862, "symmetry": "Ag", "allowed_in": "Raman", "gruneisen_parameter": -0.04, "slope_cm-1_per_GPa": -0.4, "kinetic_energy_and_motion": "C 75%, O 25%; bends CO₃ groups"}, {"frequency_cm-1": 1096, "symmetry": "Ag", "allowed_in": "Raman", "gruneisen_parameter": 0.31, "slope_cm-1_per_GPa": 3.5, "kinetic_energy_and_motion": "O 100%; stretches C–O symmetrically"}, {"frequency_cm-1": 1096, "symmetry": "Au", "allowed_in": "infrared", "gruneisen_parameter": 0.32, "slope_cm-1_per_GPa": 3.5, "kinetic_energy_and_motion": "O 100%; stretches C–O symmetrically"}, {"frequency_cm-1": 1407, "symmetry": "Eu", "allowed_in": "infrared", "gruneisen_parameter": 0.34, "slope_cm-1_per_GPa": 4.8, "kinetic_energy_and_motion": "C 74%, O 26%; stretches C–O antisymmetrically"}, {"frequency_cm-1": 1422, "symmetry": "Eg", "allowed_in": "Raman", "gruneisen_parameter": 0.34, "slope_cm-1_per_GPa": 4.9, "kinetic_energy_and_motion": "C 75%, O 25%; stretches C–O antisymmetrically"}], "bulk_modulus_GPa": 100, "percent_change_of_axes_for_1_percent_of_volume": {"a": 0.19, "c": 0.62}}, "structure": {"cell": {"a": 4.83, "c": 15.932}, "sites": [["Ca", "3a", 0, 0, 0], ["Co", "3b", 0, 0, 0.5], ["C", "6c", 0, 0, 0.2423], ["O", "18f", 0.0244, 0.2775, 0.2434]], "relaxed_in": "r²SCAN+U (U = 2.3 eV on Co)", "starting_structure": "a calculated one from the Alexandria database"}, "ground_state": {"method": "r²SCAN+U", "program": "dft", "energy_above_hull_meV_per_atom": 3, "magnetic_order": "antiferromagnetic"}, "notes_on_the_results": {"notes": ["A separate calculation of its harmonic spectrum, by frozen waves, found no imaginary mode at its own wavevectors."]}, "run_times": {"this_property": ["r²SCAN+U relaxation in a fixed cell, 9 runs (20 atoms, 192 k-points, spin-polarised): from 36 s (2 steps) to 70 s (5 steps) on 16 vCPUs (AMD EPYC), summing to 7.8 min.", "r²SCAN+U finite-difference Γ-point phonons with their ground state, 3 runs (20 atoms, 40 k-points, spin-polarised): 40 to 45 min each on 16 vCPUs (Intel Xeon), summing to 2.1 h.", "Together these used 36 vCPU-hours."]}}